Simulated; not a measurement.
{"formula": "Li2Zr2Pt2GaAl", "space_group": "P-4m2", "property": "electric field gradients and quadrupole couplings", "method": {"name": "r²SCAN", "program": "dft", "known_error": "In our tests on 74 crystals, 83 quadrupole couplings of various elements lay typically 10% from the measured ones, and within 25% four times in five, though small ones can be far off."}, "notes": ["The gradients are for atoms at rest. Vzz is the tensor's principal value of largest size. A coupling is the size of eQVzz/h, for the isotope's tabulated quadrupole moment Q (Stone, IAEA, INDC(NDS)-0833, 2021). A site's number counts its element's sites in the structure's order.", "Spin–orbit coupling is left out, which can move the gradients at and beside Pt. In our tests it moved some heavy elements' by next to nothing, and Bi's in Bi₂Se₃ by over half.", "The remaining notes are on the crystal's structure and ground state.", "In an intermetallic compound, boride, carbide or silicide of a transition metal, the gap in r²SCAN can be too wide as well as too narrow."], "caution": "Some of these results are doubtful; see the notes after them.", "structure": {"cell": {"a": 4.469, "c": 6.324}, "sites": [["Li", "2g", 0, 0.5, 0.2463], ["Zr", "1a", 0, 0, 0], ["Zr", "1c", 0.5, 0.5, 0.5], ["Pt", "2g", 0, 0.5, 0.746], ["Ga", "1b", 0.5, 0.5, 0], ["Al", "1d", 0, 0, 0.5]], "relaxed_in": "r²SCAN", "starting_structure": "a calculated one from the Open Quantum Materials Database"}, "values": {"sites": {"Li": {"Vzz_1e21_V_per_m2": -0.005, "asymmetry": 0.66, "isotope": "7Li", "quadrupole_coupling_size_MHz": 0.0052, "highest_NQR_line_MHz": 0.0028}, "Zr1": {"Vzz_1e21_V_per_m2": -2.12, "asymmetry": 0.0, "isotope": "91Zr", "quadrupole_coupling_size_MHz": 9.0, "highest_NQR_line_MHz": 2.7}, "Zr2": {"Vzz_1e21_V_per_m2": 2.13, "asymmetry": 0.0, "isotope": "91Zr", "quadrupole_coupling_size_MHz": 9.07, "highest_NQR_line_MHz": 2.72}, "Pt": {"Vzz_1e21_V_per_m2": null}, "Ga": {"Vzz_1e21_V_per_m2": 0.3, "asymmetry": 0.0, "isotope": "69Ga", "quadrupole_coupling_size_MHz": 1.25, "highest_NQR_line_MHz": 0.624}, "Al": {"Vzz_1e21_V_per_m2": -0.093, "asymmetry": 0.0, "Vzz_axis": "along c", "isotope": "27Al", "quadrupole_coupling_size_MHz": 0.33, "highest_NQR_line_MHz": 0.099}}}, "ground_state": {"method": "r²SCAN", "program": "dft", "energy_above_hull_meV_per_atom": 0, "magnetic_order": "none"}, "notes_on_the_results": {"notes": ["In 10²¹ V/m², Vzz comes out as −4.41 (asymmetry 0.93) at Pt. That isn't given as a value, since it's what is left of large parts that cancel, on which our codes have disagreed.", "By Löwdin's projections, Al's p orbital along the axis of Vzz holds 0.95 electrons, and the two across it 0.94 each on average. These counts move charge from anions to cations, so they compare only between sites with like neighbours, and to about 0.03 electron. In our tests an imbalance of under 0.2 electron followed the gradient poorly.", "Where the asymmetry is near 1, Vzz's sign and axis say little."]}, "run_times": {"this_property": ["r²SCAN single point with electric field gradients (8 atoms, 294 k-points): 18 s on 4 vCPUs (Intel Xeon).", "r²SCAN single point (8 atoms, 294 k-points): 21 s on 4 vCPUs (Intel Xeon).", "Together these used 2.6 vCPU-minutes."]}}